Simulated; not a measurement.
{"formula": "SrAg2TiS4", "space_group": "I222", "property": "Pockels effect", "method": {"name": "r²SCAN perturbation theory for χ⁽²⁾, the Raman tensors, the Born charges and the vibrations at Γ, in a clamped cell at 0 K and at low optical frequency", "program": "The DFT code, with our own scripts for combining those by Veithen, Gonze and Ghosez's formula", "known_error": "The error of these figures isn't known, since our tests against measurement counted no such run."}, "notes": ["The remaining notes are on the crystal's structure and ground state.", "r²SCAN puts Cu's and Ag's filled d levels too high, so such a compound's gap is typically 0.6 to 1.1 eV too narrow, and can close."], "caution": "Some of these results are doubtful; see the notes after them.", "values": {"largest_r_pm_per_V": null, "largest_n3r_pm_per_V": null, "largest_n3r_over_the_permittivity_along_the_field_pm_per_V": null}, "structure": {"cell": {"a": 6.631, "b": 7.078, "c": 7.799}, "sites": [["Ag", "4i", 0, 0, 0.3118], ["Sr", "2b", 0.5, 0, 0], ["Ti", "2d", 0, 0.5, 0], ["S", "8k", 0.1899, 0.3065, 0.1687]], "relaxed_in": "r²SCAN", "starting_structure": "a calculated one from the Alexandria database"}, "ground_state": {"method": "r²SCAN", "program": "dft", "energy_above_hull_meV_per_atom": 17, "magnetic_order": "none"}, "notes_on_the_results": {"notes": ["This run failed a check, so its figures are only in these notes, as calculated, and aren't given as values. In r²SCAN the least direct gap is only 0.37 eV, under our limit of 0.7 eV, below which a response of third order depends strongly on the gap, and may not be converged.", "The electrons' response keeps r²SCAN's own gap, which is about 0.4 eV on its k-mesh, though a mesh can miss the band edges. The cell is clamped, as above its acoustic resonances, so the part that a piezoelectric strain adds is left out.", "r in pm/V, with its electrons' and its ions' parts in brackets, and x, y and z along a, b and c: r₆₃ = +26.0 (+19.0, +7.00), r₅₂ = +22.6 (+17.0, +5.56), r₄₁ = +18.8 (+17.4, +1.40), and symmetry gives the rest.", "The largest coefficient for any polarisation of the light and direction of the field is 26.7 pm/V, for light polarised at θ = 65° from z and φ = 44° from x, and a field at θ = 37° from z and φ = 52° from x. The clamped permittivity along that field is 17.4.", "Of that coefficient, taken as positive, the electrons give +20.4 pm/V and the ions +6.30. The ions' largest parts come from the vibrations at 386 cm⁻¹ (+1.88 pm/V, with its kinetic energy 53% on Ti and 47% on S), 47 cm⁻¹ (+1.43 pm/V, with 55% on Ag, 20% on S and 19% on Sr) and 122 cm⁻¹ (+1.14 pm/V, with 63% on Sr and 30% on S).", "The electrons' refractive index n at low frequency is 2.824 for light polarised along a, 2.794 along b and 2.952 along c. A field E changes the refractive index n by −n³rE/2.", "The product n³r reaches 612 pm/V, for light polarised at θ = 58° from z and φ = 42° from x, and a field at θ = 46° from z and φ = 54° from x. There n is 2.850 and r is 26.4 pm/V, of which the electrons give +20.5 pm/V and the ions +5.98. The ions' largest parts come from the vibrations at 386 cm⁻¹ (+1.43 pm/V, with its kinetic energy 53% on Ti and 47% on S) and 98 cm⁻¹ (+1.16 pm/V, with 35% on Ag, 31% on S, 22% on Ti and 12% on Sr).", "The ratio of n³r to the clamped permittivity along the field reaches 35.8 pm/V, for light polarised at θ = 55° from z and φ = 45° from x, and a field at θ = 53° from z and φ = 40° from x. There n is 2.855, the clamped permittivity is 16.8, and r is 25.8 pm/V, of which the electrons give +20.5 pm/V and the ions +5.29. The ions' largest parts come from the vibrations at 386 cm⁻¹ (+1.15 pm/V, with its kinetic energy 53% on Ti and 47% on S) and 98 cm⁻¹ (+1.03 pm/V, with 35% on Ag, 31% on S, 22% on Ti and 12% on Sr)."]}, "run_times": {"this_property": ["r²SCAN DFPT Raman tensors and χ⁽²⁾ with their ground state (8 atoms, 4×4×4 k-mesh, 7×7×7 k-mesh for the density and further k-points of its own for the field's response): 4.4 min on 16 vCPUs (Intel Xeon).", "r²SCAN DFPT Γ-point phonons, permittivity and Born charges with their ground state (8 atoms, 6×6×6 k-mesh, further k-points of its own for the field's response): 77 s on 16 vCPUs (AMD EPYC).", "Together these used 91 vCPU-minutes."]}}